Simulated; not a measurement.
{"material": "amorphous Ge₉Se₇₅S₁₆", "nominal_atomic_percent": {"Ge": 9.0, "S": 16.0, "Se": 75.0}, "how_its_cells_were_made": "A learned potential (a NEP) cooled 6 melts of about 100 atoms (starting temperature 1200 K) at 0.7 K/ps, under 0.3 GPa, and another, PET-MAD, annealed them. VASP, in r²SCAN+rVV10 without spin, then relaxed each glass's atoms and volume at 0 K. The melts were cooled under a load, which was chosen to bring six trial glasses near their measured densities. So fast a quench leaves more disorder than a real glass has, and the composition may really crystallise or unmix.", "cell": "Number 3 of 6. One cell's values scatter about the glass's.", "atoms_in_the_cell": {"Ge": 9, "S": 16, "Se": 75}, "structure": {"method": "A learned potential's quench, last relaxed in r²SCAN+rVV10 by our DFT code.", "cubic_cell_side_angstrom": 14.42, "positions_angstrom": {"Ge": [[1.08, 13.38, 0.09], [3.33, 5.15, 1.07], [9.71, 7.69, 8.48], [13.12, 1.02, 1.32], [13.04, 7.59, 9.68], [0.35, 6.77, 0.22], [11.22, 3.19, 3.26], [10.58, 7.85, 12.17], [12.98, 10.42, 11.7]], "S": [[7.1, 10.84, 8.79], [12.58, 9.31, 2.58], [3.77, 9.58, 9.83], [9.16, 8.44, 10.53], [3.01, 2.93, 1.26], [3.62, 2.79, 10.03], [0.37, 1.05, 14.26], [12.58, 6.48, 0.73], [6.49, 5.04, 10.85], [2.63, 13.39, 1.73], [10.73, 3.32, 6.7], [10.17, 8.05, 5.1], [0.78, 7.26, 9.15], [2.61, 11.29, 1.75], [12.55, 9.78, 9.59], [2.99, 1.29, 4.8]], "Se": [[13.45, 3.04, 2.51], [8.19, 1.03, 9.94], [9.65, 3.95, 1.65], [14.04, 4.27, 7.11], [7.25, 7.45, 13.54], [5.48, 5.82, 1.86], [8.05, 6.15, 7.78], [10.89, 3.2, 14.21], [11.71, 6.5, 8.08], [1.98, 4.31, 6.72], [5.52, 4.51, 4.82], [1.04, 5.33, 12.9], [9.33, 11.77, 8.67], [10.49, 1.1, 4.14], [8.37, 11.96, 5.11], [11.23, 4.77, 5.05], [4.09, 7.74, 8.68], [4.51, 10.65, 4.59], [5.6, 2.05, 7.43], [4.81, 13.51, 9.48], [9.05, 13.4, 7.12], [12.42, 6.46, 11.69], [1.4, 0.06, 5.65], [9.49, 6.81, 14.0], [4.06, 8.36, 5.07], [13.72, 12.05, 0.98], [8.32, 11.66, 0.33], [2.62, 12.97, 8.92], [6.03, 1.77, 2.75], [9.34, 10.08, 1.67], [7.99, 1.57, 13.61], [0.92, 10.36, 4.73], [1.05, 10.11, 7.01], [12.64, 12.73, 12.0], [0.94, 9.07, 14.32], [7.79, 3.9, 5.1], [3.37, 5.71, 13.17], [13.94, 13.71, 10.29], [9.74, 9.44, 6.78], [1.55, 6.24, 2.21], [11.77, 1.51, 6.09], [8.27, 7.5, 4.1], [5.89, 12.23, 7.75], [7.38, 1.72, 5.8], [8.33, 4.65, 9.59], [12.89, 10.17, 4.51], [2.31, 2.21, 11.68], [12.23, 0.39, 9.14], [12.54, 7.01, 2.84], [11.38, 9.77, 13.3], [5.05, 2.26, 0.66], [2.17, 3.35, 4.59], [4.64, 10.6, 2.22], [6.32, 5.37, 14.09], [12.27, 2.57, 10.06], [8.24, 13.39, 11.11], [9.19, 2.32, 11.58], [5.55, 7.95, 6.82], [1.62, 0.45, 7.97], [7.59, 9.56, 3.24], [0.63, 7.71, 7.03], [7.79, 10.65, 12.68], [3.38, 0.24, 12.49], [5.41, 10.92, 12.84], [5.22, 4.33, 7.15], [4.41, 9.05, 11.93], [14.26, 3.54, 9.39], [2.02, 12.74, 12.41], [8.11, 13.25, 3.22], [11.02, 0.9, 0.2], [5.83, 13.82, 2.87], [6.7, 14.3, 12.7], [5.55, 3.11, 11.21], [13.32, 13.55, 2.75], [0.75, 9.48, 12.04]]}}, "density": {"method": "The volume that VASP's r²SCAN+rVV10 gave after the learned potential's quench.", "known_error": "It was about 4% under the measured density in 32 chalcogenide glasses and films.", "g_per_cm3": 3.93}, "thermal_conductivity": {"method": "Calculated by the harmonic theory of Allen and Feldman, in r²SCAN+rVV10 without spin, by our plane-wave PAW DFT code. That relaxed the cell's atoms again at its volume, to 0.003 eV/Å, and found its force constants by perturbation theory, at 300 eV and Γ. They were interpolated to 4×4×4 wavevectors, with the long-ranged forces of the Born charges. A mode's diffusivity sums its couplings to the others by the heat flux, and we gave that sum's delta function a Gaussian's standard deviation of 0.39 meV, which is four spacings of the lower half of the modes. The modes have Bose–Einstein statistics, and the structure is frozen at every temperature. Anharmonicity, the long free paths of sound waves, any electrons' heat and a film's interfaces are left out.", "known_error": "It usually reads low, and it failed its check on changes. For about 35 chalcogenide glasses and films at room temperature, it gave a median of about 0.75 of the measured value, and 0.6 to 1.15 for eight in ten. Most bulk selenides read about 0.7, as did Ge₂Sb₂Te₅, the best-measured film, while one laboratory's films and two Te-rich glasses mostly read high. It followed the changes among bulk Ge–Ga–Se glasses, but among like tellurides it did worse than assuming none. Other temperatures are unchecked, and many such glasses soften or crystallise below 600 K.", "cautions": ["Some of these results are doubtful; see the notes after them."], "at_300_k_w_per_m_k": 0.135, "along_x_y_and_z_at_300_k_w_per_m_k": [0.144, 0.121, 0.14], "by_temperature_w_per_m_k": {"100 K": 0.126, "150 K": 0.131, "200 K": 0.133, "250 K": 0.135, "300 K": 0.135, "400 K": 0.136, "500 K": 0.136, "600 K": 0.136}, "notes_on_the_results": {"cautions": ["In this cell, some interpolated modes away from Γ are imaginary, and are left out."]}}, "dielectric_response": {"method": "Perturbation theory in r²SCAN+rVV10 by our DFT code, on one shifted k-point, with the ions' part from the harmonic modes at Γ. One soft mode can dominate that part in a cell.", "known_error": "These weren't checked against measurements, and defect levels in a quenched cell's gap can inflate them. In 99 chalcogenide cells the electronic constant was a median 6% above that of a method in VASP, and the static one 9%.", "electronic_dielectric_constant": 6.78, "static_dielectric_constant": 8.22, "mean_born_charges_e": {"Ge": 2.56, "S": -0.72, "Se": -0.15}}, "run_times": ["r²SCAN+rVV10 relaxation, perturbation theory with a field and Allen–Feldman sums in our DFT code (100 atoms): 1,062 s on 16 vCPUs (AMD EPYC)."]}